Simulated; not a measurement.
{"formula": "Ca4LaO(BO3)3", "space_group": "Cm", "property": "point defect", "of": {"defect": "N on O's site", "site": ["O", "4b", 0.322, 0.2707, 0.9453]}, "method": {"name": "HSE06 supercell at one k-point, with the atoms held where r²SCAN left them after a search in PBEsol, and corrected for its size", "program": "VASP 6.6.1, with our DFT code for the band gap and the permittivities, and pydefect 0.10.1 for the correction"}, "notes": ["Only the nearest neighbours are listed, so longer bonds may be left out.", "The remaining notes are on the crystal's structure and ground state.", "The gap in r²SCAN is typically 20 to 30% too narrow, by our tests."], "caution": "Some of these results are doubtful; see the notes after them.", "structure": {"cell": {"a": 8.147, "b": 16.047, "c": 3.628, "beta": 101.4}, "sites": [["Ca", "4b", 0, 0.1144, 0], ["Ca", "4b", 0.1287, 0.3186, 0.3381], ["La", "2a", 0.3532, 0, 0.6652], ["B", "2a", 0.7412, 0, 0.3764], ["B", "4b", 0.3128, 0.1958, 0.7578], ["O", "2a", 0.1734, 0, 0.0818], ["O", "2a", 0.5683, 0, 0.279], ["O", "4b", 0.1601, 0.1687, 0.5588], ["O", "4b", 0.322, 0.2707, 0.9453], ["O", "4b", 0.326, 0.4252, 0.4247], ["O", "4b", 0.4554, 0.1485, 0.7631]], "relaxed_in": "r²SCAN", "starting_structure": "a measured one from the Crystallography Open Database"}, "values": {"host_band_gap_eV": 6.06, "stable_charges": [1, 0, -1], "transition_levels": [{"charges": "+1/0", "above_valence_band_eV": 0.87, "below_conduction_band_eV": 5.19}, {"charges": "0/-1", "above_valence_band_eV": 2.56, "below_conduction_band_eV": 3.5}]}, "ground_state": {"method": "r²SCAN", "program": "our DFT code", "energy_above_hull_meV_per_atom": 1, "magnetic_order": "none"}, "notes_on_the_results": {"notes": ["Charges from +3 to −1 were calculated, in a supercell of 72 atoms whose images lie 9.8 Å apart. There, at one mean-value k-point, away from Γ, VASP relaxed 16 defect structures with PBEsol, and then, with r²SCAN, the best at each charge that the defect held. A relaxation stops, often at its first step in the second functional, once it is predicted to gain under 4 meV more in the first or 8 meV in the second, and that gain is counted. One that runs out of steps may have up to 50 meV left. The size correction (after Kumagai and Oba) uses a static permittivity of 8.8 to 14.7 by axis. Of three sites it is on the one that is lowest at a charge of −1, by 0.32 and 0.65 eV in PBEsol. Its other charges were started only there, and on another site its levels may differ. Of the six sites that O has, only three were calculated.", "VASP then ran HSE06 on four of the defect's structures and on the perfect cell, with the atoms held. Those are the states that were stable in r²SCAN or might become so, and the hybrid hasn't tested any other charge. The valence-band top is the perfect cell's highest level, moved by r²SCAN's step from its k-point to the true top, and the gap of 6.1 eV is HSE06's by our DFT code.", "As the Fermi level rises through the gap, the defect's charge goes from +1 to 0, then −1. (+1/0) lies 0.87 eV above the valence-band top and 5.19 eV below the conduction-band bottom. (0/−1) lies 2.56 eV above the valence-band top and 3.50 eV below the conduction-band bottom.", "Counting from the valence-band top, the study from r²SCAN's energies, in the same gap, has (+1/0) at 0.72 eV; (0/−1) at 2.52 eV.", "At a charge of −1, it has 1 B at 1.40 Å, where O had 1 B at 1.37 Å. At a charge of 0, with one unpaired electron and 77% of the atoms' spin on one N, it has 1 B at 1.42 Å, where O had 1 B at 1.37 Å. At a charge of +1, it has 1 B at 1.39 Å, where O had 1 B at 1.37 Å, and lies 0.4 Å off the site.", "At a charge of −1, HSE06 leaves a force of 0.7 eV/Å, net of any in the perfect cell, on an atom, so that state might gain up to some tenths of an eV by relaxing.", "Much of the conduction-band bottom lies on La, whose 4f levels r²SCAN misplaces, so the defect's levels are less sure than usual.", "In the study in r²SCAN, the last hole at a charge of +1 is bound hardly more deeply, if at all, than one that traps itself in the perfect crystal, which gains 0.88 eV with its self-interaction avoided. So it may belong or pass to the host, and that charge may not be stable. HSE06 often makes so wide a gap too narrow, by a few tenths of an eV or, in the widest, by over 2 eV, so levels may lie further from one edge or both than is given, and one just inside the true gap may be missed."], "on_the_method": {"known_error": "Only two deep acceptors' levels were checked, which were 0.06 and 0.13 eV deeper than measured."}}, "run_times": {"this_property": ["Our DFT code, r²SCAN single point (18 atoms, 48 k-points): 15 s on 4 vCPUs (AMD EPYC).", "Our DFT code, HSE06 single point (18 atoms, 24 k-points): 41 s on 16 vCPUs (AMD EPYC).", "Our DFT code, r²SCAN single point with band energies (18 atoms, 81 k-points, bands at 4 k-points): 18 s on 4 vCPUs (AMD EPYC).", "Our DFT code, r²SCAN DFPT Γ-point phonons, permittivity and Born charges with their ground state (18 atoms, 48 k-points, further k-points of its own for the field's response): 48 s on 16 vCPUs (AMD EPYC).", "pydefect, finite-size charge corrections, 19 runs: 2 to 3 s each on 4 vCPUs, summing to 49 s.", "Its runs, timed or not, include those on the perfect crystal, and the semilocal search for the defect's structures."]}}